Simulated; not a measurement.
{"formula": "NaTl3U2S6", "space_group": "C2/m", "property": "band gap", "method": {"name": "HSE06, without phonons or spin–orbit coupling", "program": "dft", "known_error": "We have no test on such magnets, and in our tests on four magnetic dioxides of actinides HSE06 missed the measured gap by 0.3 eV on average."}, "notes": ["The least direct gap is taken within one spin.", "Spin–orbit coupling, which is left out, may narrow this gap.", "In our tests on 202 insulators with thallium, it took 0.15 eV off the gap in the median, and up to 1.0.", "HSE06 with spin–orbit coupling isn't set up here for magnets.", "Coordinates of k are in the reciprocal axes of the conventional cell.", "The remaining notes are on the crystal's structure and ground state.", "A partly filled 5f shell has several states in r²SCAN, and a calculation can end in one that is up to 0.1 eV per atom above the lowest, with another gap and another ranking of the magnetic orders.", "The ground state's moments on uranium are the spins alone, without the orbital moments that spin–orbit coupling brings. The real moments on uranium, and their order, may be quite different, or they may vanish.", "r²SCAN puts the filled 5f levels of uranium too high and the empty ones too low, which can close a gap, and then makes its magnetic order unreliable.", "r²SCAN+rVV10 can give a metal moments that are too large, or that the real one lacks, and can choose the wrong order."], "caution": "The crystal's structure or ground state is in some doubt; see the notes after the results.", "values": {"band_gap_eV": 1.87, "gap_type": "indirect", "valence_top_at": "zone-boundary point k = (0, 0, 0.5)", "conduction_bottom_at": "Γ", "least_direct_gap_eV": 1.98, "least_direct_gap_at": "zone-boundary point k = (0, 0, 0.5)", "band_gap_with_spin_orbit_eV": null}, "structure": {"cell": {"a": 18.866, "b": 4.073, "c": 8.701, "beta": 109.63}, "sites": [["Na", "2a", 0, 0, 0], ["Tl", "2c", 0, 0, 0.5], ["Tl", "4i", 0.3463, 0, 0.1734], ["U", "4i", 0.335, 0, 0.6813], ["S", "4i", 0.1691, 0, 0.1141], ["S", "4i", 0.1797, 0, 0.5449], ["S", "4i", 0.4778, 0, 0.7571]], "relaxed_in": "r²SCAN+rVV10", "starting_structure": "a calculated one from the Alexandria database"}, "ground_state": {"method": "r²SCAN+rVV10", "program": "dft", "energy_above_hull_meV_per_atom": 38, "band_gap_eV": 0.0, "band_gap_with_spin_orbit_eV": 0.0, "magnetic_order": "ferromagnetic", "kind_of_order_is_decided_in_this_method": false}, "notes_on_the_results": {"notes": ["Both edges belong to the majority spin.", "The structure was relaxed as a metal's, since r²SCAN+rVV10 leaves it no gap.", "The remaining notes are on the crystal's structure and ground state.", "The magnetic order is undecided, since the lowest states are too close to rank with confidence.", "Spin–orbit coupling takes the ground state's density of states at the Fermi level from 0.33 to 0.48 per eV per atom."]}, "run_times": {"this_property": ["HSE06 single point with band energies, with its SCF unconverged, 2 runs (12 atoms, 60 k-points, bands at 7 k-points, spin-polarised): 62 s to 4.5 min each on 16 vCPUs.", "PBEsol+U single point, 2 runs (12 atoms, 10 k-points, spin-polarised): 40 to 64 s each on 4 vCPUs (Intel Xeon).", "PBEsol+U search for the lowest filling of the orbitals (12 atoms, 10 k-points, spin-polarised, light settings): 4.2 min on 4 vCPUs (Intel Xeon).", "HSE06 single point with band energies (12 atoms, 60 k-points, bands at 7 k-points, spin-polarised): 22 min on 32 vCPUs (Intel Xeon).", "Together these used 14 vCPU-hours."]}}